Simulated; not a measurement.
{"formula": "CsRbPb2Sb2", "space_group": "P3m1", "property": "Mössbauer parameters", "of": {"nucleus": "121Sb"}, "method": {"name": "r²SCAN+rVV10", "program": "dft", "known_error": "In our tests its isomer shifts missed 16 measured ones by 0.5 mm/s on average, and its quadrupole couplings missed 83 measured ones of various elements, three of them Sb's, by 10% in the median."}, "notes": ["The parameters are for atoms at rest. Velocities are for the γ ray of 37.13 keV. The coupling is eQVzz, for the ground level's tabulated quadrupole moment Q of −543 mb (Stone, IAEA, INDC(NDS)-0833, 2021). A site's number counts its element's sites in the structure's order.", "The isomer shift is against InSb, from the density at the nucleus by a straight line that is fitted to the measured shifts of 16 sites. In our tests that line put InSb itself at +0.47 mm/s, and not at zero. How well it ranks similar crystals hasn't been tested.", "Spin–orbit coupling is left out, which can move the gradients at and beside Pb and Sb. In our tests it moved some heavy elements' by next to nothing, and Bi's in Bi₂Se₃ by over half.", "The remaining notes are on the crystal's structure and ground state.", "The ground state's two gaps alone don't show whether spin–orbit coupling has inverted the bands.", "Without spin–orbit coupling, the gap in r²SCAN+rVV10 of a compound of Pb, Bi or Po can be far wider than the real one, as it is in PbTe and Bi₂Te₃.", "With spin–orbit coupling a gap in r²SCAN+rVV10 is usually too narrow, unless the bands are inverted, so it needn't be nearer the real one than the gap without."], "structure": {"cell": {"a": 4.591, "c": 13.497}, "sites": [["Cs", "1a", 0, 0, 0], ["Rb", "1b", "1/3", "2/3", 0.5007], ["Pb", "1c", "2/3", "1/3", 0.2159], ["Pb", "1c", "2/3", "1/3", 0.7013], ["Sb", "1a", 0, 0, 0.3211], ["Sb", "1b", "1/3", "2/3", 0.8065]], "relaxed_in": "r²SCAN+rVV10", "starting_structure": "a calculated one from the Open Quantum Materials Database"}, "values": {"sites": {"Sb1": {"isomer_shift_mm_per_s": -0.43, "quadrupole_coupling_mm_per_s": 6.05, "Vzz_1e21_V_per_m2": -13.8, "asymmetry": 0, "Vzz_axis": "along c"}, "Sb2": {"isomer_shift_mm_per_s": -0.49, "quadrupole_coupling_mm_per_s": 6.48, "Vzz_1e21_V_per_m2": -14.8, "asymmetry": 0, "Vzz_axis": "along c"}}, "mean_isomer_shift_mm_per_s": -0.46}, "ground_state": {"method": "r²SCAN+rVV10", "program": "dft", "energy_above_hull_meV_per_atom": 14, "magnetic_order": "none"}, "notes_on_the_results": {"notes": ["By Löwdin's projections, Sb1's valence shell holds 1.68 s and 3.70 p electrons, of which the p orbital along the axis of Vzz holds 1.38 electrons, and the two across it 1.16 each on average; Sb2's valence shell holds 1.61 s and 3.48 p electrons, of which the p orbital along the axis of Vzz holds 1.28 electrons, and the two across it 1.10 each on average. These counts move charge from anions to cations, so they compare only between sites with like neighbours, and to about 0.03 electron. In our tests such counts followed large changes of a gradient, but not always those of about 10%. In a few test crystals an s electron was worth about −19 mm/s of shift, and a p electron +1."]}, "run_times": {"this_property": ["r²SCAN+rVV10 single point with electric field gradients (6 atoms, 192 k-points): 22 s on 4 vCPUs (Intel Xeon).", "r²SCAN+rVV10 single point (6 atoms, 192 k-points): 53 s on 4 vCPUs (Intel Xeon).", "Together these used 5.0 vCPU-minutes."]}}